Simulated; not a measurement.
{"formula": "EuSi2", "space_group": "I4_1/amd", "property": "relaxed structure and formation energy", "method": {"name": "r²SCAN", "program": "dft", "known_error": "On alloys and other crystals with few anions or none in our tests, it missed measured formation enthalpies by 0.05 eV per atom and volumes by 1.5% on average. Its competing phases and elements may have used one too. Put on one zero, their energies agreed within 0.13 meV per atom in nine of ten, but about one magnetic run in fifty ended in another state."}, "notes": ["A learned potential took the relaxation's first steps, and DFT finished it. No distortion of lower symmetry was looked for, except any that an order of spins or orbitals brings, so the crystal may be unstable against one.", "The hull is built from a list of measured and predicted phases of these elements, in the same method. Most of those were relaxed by a learned potential and then loosely by DFT, which in a few left the potential's cell as it was.", "The states at the Fermi level are averaged over about 0.1 eV.", "r²SCAN puts Eu's filled 4f levels too high, which narrows the gap of a compound of divalent Eu or closes it, and its volume can be 5% too small. It also binds trivalent Eu too weakly, by about 0.6 eV for each Eu atom beyond its usual error, in our test against measurement.", "r²SCAN can choose the wrong magnetic order in a metal."], "structure": {"origin_choice": 2, "cell": {"a": 4.274, "c": 13.635}, "sites": [["Eu", "4a", 0, 0.75, 0.125], ["Si", "8e", 0, 0.25, 0.2906]], "relaxed_in": "r²SCAN", "before_relaxation": {"source": "a measured one from the Crystallography Open Database", "space_group": "I4_1/amd", "origin_choice": 2, "cell": {"a": 4.304, "c": 13.65}, "sites": [["Eu", "4a", 0, 0.75, 0.125], ["Si", "8e", 0, 0.25, 0.289]]}}, "values": {"formation_energy_eV_per_atom": -0.572, "energy_above_hull_meV_per_atom": 0, "cohesive_energy_eV_per_atom": 4.41, "band_gap_eV": 0.0, "states_at_fermi_level_per_eV_per_atom": 0.34, "unenhanced_sommerfeld_coefficient_mJ_per_K2_per_mol_of_atoms": 0.81, "density_g_per_cm3": 5.55, "volume_Å3_per_atom": 20.76, "magnetic_order": "antiferromagnetic", "kind_of_order_is_decided_in_this_method": true, "net_moment_μB_per_formula_unit": 0.0, "dimensions_of_bonding": 3, "is_polar": false, "nearest_neighbours_Å": {"Si–Si": 2.3, "Eu–Si": 3.11}, "neighbours": {"Eu": "12 Si (4 at 3.11 and 8 at 3.23 Å)", "Si": "3 Si (1 at 2.30 and 2 at 2.41 Å) and 6 Eu (2 at 3.11 and 4 at 3.23 Å)"}, "lowest_mixture_of_other_formulas": [{"formula": "Eu4Si7", "space_group": "C2/m", "share_of_atoms": 0.917, "formation_energy_eV_per_atom": -0.574, "structure_is_by_analogy": true}, {"formula": "Si", "share_of_atoms": 0.083}], "energy_above_that_mixture_meV_per_atom": -46}, "measured": ["Measured at an unlisted temperature: a = 4.304 Å and c = 13.650 Å (Evers et al., Journal of Solid State Chemistry 20, 173, 1977; COD 1527357). The relaxed volume is 1.5% smaller. In the measured cell, the relaxed fractional coordinates put every atom within 0.03 Å of its measured place.", "The measured magnetic order is antiferromagnetic, by magnetic susceptibility, on an epitaxial film, at low temperature (Averyanov et al., Scientific Reports, 2016).", "The measured Néel temperature is 41 ± 2 K, by magnetic susceptibility, on an epitaxial film (Averyanov et al., Scientific Reports, 2016).", "A real order can be non-collinear, or repeat over a longer distance than any of the few arrangements that are calculated.", "Measured: density 5.5 g/cm³ (tetragonal, theoretical density).", "Measured: density 5.46 g/cm³ (tetragonal).", "Measured on EuSi2 (P6/mmm): volume 21.24 Å³/atom (diffraction)."], "notes_on_the_results": {"notes": ["The formation energy is relative to distorted bcc Eu (antiferromagnetic in r²SCAN) and diamond Si.", "Learned potentials relaxed some other structures of this formula and put them higher, and DFT didn't calculate them, so one may still be lower. The nearest are in space groups P-3m1, P6/mmm and Pnma, and are estimated to lie about 40, 40 and 120 meV per atom higher.", "The relaxed crystal is itself among the listed phases, one from the Materials Project, and the Materials Project or the COD lists a sample in its space group."]}, "run_times": {"relaxation_and_ground_state": ["The learned potential PET-OMat, first guess at the structure, which DFT may not use (6 atoms): 7 s on 4 vCPUs (Intel Xeon).", "r²SCAN single point, 6 runs (6 atoms, spin-polarised): from 6 s (392 k-points, light settings) to 11 s (800 k-points) on 4 vCPUs (AMD EPYC), summing to 49 s.", "r²SCAN single point, 6 runs (12 atoms, spin-polarised): from 6 s (196 k-points, light settings) to 13 s (288 k-points, light settings) on 16 vCPUs (AMD EPYC), summing to 63 s.", "r²SCAN relaxation, 2 runs (400 k-points, spin-polarised, 5 steps): 9 s (6 atoms) and 32 s (12 atoms) on 16 vCPUs (AMD EPYC).", "r²SCAN single point with band energies (12 atoms, 400 k-points, bands at 282 k-points, spin-polarised): 38 s on 16 vCPUs (AMD EPYC).", "Together these used 42 vCPU-minutes."]}}